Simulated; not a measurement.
{"formula": "ScI3", "space_group": "R-3", "property": "dielectric response", "method": {"name": "r²SCAN perturbation theory for the field, and r²SCAN+rVV10 finite displacements for the vibrations, at 0 K", "program": "dft", "known_error": "In our tests against measurements, in r²SCAN, electronic permittivities under 5, in transition metals' compounds, were typically 10% off (4 crystals), and static ones under 20 were 4% off (85, mostly measured at room temperature)."}, "notes": ["The indices and the reflectance, at normal incidence, hold well below the gap and above the vibrations, and the polarisability is by Clausius and Mossotti's relation. A single permittivity is a mean over directions, and the single index and the reflectance follow from the mean electronic permittivity. The principal indices are listed lowest first, and the birefringence is their spread.", "Tensors have x along a and y in the plane of a and b, and a Born tensor is that of the atom at its site's listed position, with a row for each direction of the field.", "The listed frequencies are harmonic, at Γ and transverse, with each degenerate set given once. Stability away from Γ wasn't calculated.", "The values leave out spin–orbit coupling.", "The remaining notes are on the crystal's structure and ground state.", "The gap of a halide in r²SCAN+rVV10 is typically 25 to 35% too narrow, by our tests.", "With spin–orbit coupling a gap in r²SCAN+rVV10 is usually too narrow, so it needn't be nearer the real one than the gap without."], "values": {"static_permittivity": 8.37, "electronic_permittivity": 4.94, "ionic_permittivity": 3.43, "refractive_index": 2.22, "principal_refractive_indices": [2.089, 2.286, 2.286], "birefringence": 0.197, "reflectance_below_the_gap": 0.144, "electronic_polarisability_Å3_per_formula_unit": 20.5, "static_permittivity_tensor": [[10.1, 0, 0], [0, 10.1, 0], [0, 0, 5.01]], "electronic_permittivity_tensor": [[5.23, 0, 0], [0, 5.23, 0], [0, 0, 4.36]], "born_charges_e": [{"site": "Sc", "mean": 3.47, "tensor": [[4.07, 0.01, 0], [-0.01, 4.07, 0], [0, 0, 2.26]]}, {"site": "I", "mean": -1.16, "tensor": [[-1.7, -0.58, 0.18], [-0.57, -1.02, -0.3], [0.2, -0.31, -0.75]]}], "infrared_active_frequencies_cm-1": [56, 71, 102, 125, 184, 256], "permittivity_that_each_adds": [0.0, 0.33, 0.3, 0.0, 2.58, 0.21], "other_optical_frequencies_cm-1": [46, 66, 74, 88, 93, 123, 166, 223], "highest_polar_longitudinal_frequency_cm-1": 274}, "structure": {"cell": {"a": 7.173, "c": 20.402}, "sites": [["Sc", "6c", 0, 0, 0.1664], ["I", "18f", 0.0007, 0.3459, 0.4182]], "relaxed_in": "r²SCAN+rVV10", "starting_structure": "a calculated one from the Materials Cloud three-dimensional crystals database, as copied in the data set Massive Atomic Diversity"}, "ground_state": {"method": "r²SCAN+rVV10", "program": "dft", "energy_above_hull_meV_per_atom": 0, "magnetic_order": "none"}, "notes_on_the_results": {"notes": ["Of the 3.43 that the ions add to the mean permittivity, 2.58 comes from the vibration at 184 cm⁻¹ (kinetic energy 83% Sc and 17% I), 0.33 from that at 71 cm⁻¹ (94% I) and 0.30 from that at 102 cm⁻¹ (99% I). The polar vibrations' mean frequency, weighted by what each adds and taken over inverse squares, is 140 cm⁻¹.", "The lowest optical vibration's kinetic energy is 100% I, and the highest one's 87% Sc and 13% I.", "The structure's symmetry forbids piezoelectricity."]}, "run_times": {"this_property": ["r²SCAN+rVV10 finite-difference Γ-point phonons with their ground state (8 atoms, 4×4×4 k-mesh): 36 s on 16 vCPUs (AMD EPYC).", "r²SCAN DFPT permittivity and Born charges with their ground state (8 atoms, 4×4×4 k-mesh, further k-points of its own for the field's response): 17 s on 16 vCPUs (AMD EPYC).", "Together these used 14 vCPU-minutes."]}}